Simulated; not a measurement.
{"formula": "CsSrNp2O7", "space_group": "P4/mmm", "property": "effective masses", "method": {"name": "r²SCAN without spin–orbit coupling or phonons, as the bare bands' conductivity masses, averaged over each edge's carriers at 300 K", "program": "The DFT code and BoltzTraP2 26.3.1"}, "notes": ["A carrier's mass is the harmonic mean over directions.", "The distance to the next band is the least at one k-point, among the states within 0.1 eV of the edge.", "A density-of-states mass is that of one band with both spins which would hold as many carriers.", "The moments are held in their order, which a real crystal may have lost at 300 K. Another order, even of nearly the same energy, can halve or double a heavy mass.", "Values are capped at 50 mₑ. A heavier mass is only rough, and the interpolation's noise can make it far too light.", "In reality an actinide's 5f bands are much changed by spin–orbit coupling and by correlation, which are left out, so the figures for any edge that is made of them are only a rough guide.", "The remaining notes are on the crystal's structure and ground state.", "A partly filled 5f shell has several states in r²SCAN, and a calculation can end in one that is up to 0.1 eV per atom above the lowest, with another gap and another ranking of the magnetic orders.", "The ground state's moments on neptunium are the spins alone, without the orbital moments that spin–orbit coupling brings. The real moments on neptunium, and their order, may be quite different, or they may vanish.", "r²SCAN puts the filled 5f levels of neptunium too high and the empty ones too low, so the real gap may be much wider than r²SCAN's, as it was by 1.5 to 2 eV in our tests of three dioxides.", "The ground state's two gaps alone don't show whether spin–orbit coupling has inverted the bands.", "With spin–orbit coupling a gap in r²SCAN is usually too narrow, unless the bands are inverted, so it needn't be nearer the real one than the gap without.", "r²SCAN can choose the wrong magnetic order, or give one to a crystal that really has none."], "caution": "Some of these results are doubtful; see the notes after them.", "structure": {"cell": {"a": 4.265, "c": 10.965}, "sites": [["Cs", "1a", 0, 0, 0], ["Sr", "1b", 0, 0, 0.5], ["Np", "2h", 0.5, 0.5, 0.3073], ["O", "1d", 0.5, 0.5, 0.5], ["O", "2h", 0.5, 0.5, 0.1367], ["O", "4i", 0, 0.5, 0.3369]], "relaxed_in": "r²SCAN", "starting_structure": "a calculated one from the Alexandria database"}, "values": {"electron_mass_mₑ": 2.6, "electron_masses_by_direction_mₑ": {"in the ab plane": 1.8, "along c": "over 50"}, "electron_density_of_states_mass_mₑ": 4.7, "effective_density_of_conduction_states_at_300_K_per_cm3": 2.6e+20, "distance_to_the_next_conduction_band_of_its_spin_eV": 0.0, "distance_to_the_conduction_bottom_of_the_other_spin_eV": 0.22, "hole_mass_mₑ": 3.1, "hole_masses_by_direction_mₑ": {"in the ab plane": 2.1, "along c": "over 50"}, "hole_density_of_states_mass_mₑ": 3.4, "effective_density_of_valence_states_at_300_K_per_cm3": 1.6e+20, "distance_to_the_next_valence_band_of_its_spin_eV": 0.0, "distance_to_the_valence_top_of_the_other_spin_eV": 0.6}, "ground_state": {"method": "r²SCAN", "program": "dft", "energy_above_hull_meV_per_atom": 96, "magnetic_order": "ferromagnetic"}, "notes_on_the_results": {"notes": ["Spin–orbit coupling, which is left out, takes much of r²SCAN's gap, so the real masses may be far from these, and even several times lighter.", "Electrons: 1.76 mₑ in the ab plane and 600 along c, with a harmonic mean of 2.63. Their density-of-states mass, that of one band with both spins which would hold as many carriers as all their valleys do, is 4.71 mₑ. Two bands of one spin meet at the edge, to within 5 meV. The other spin's edge lies about 0.22 eV higher.", "Holes: 2.06 mₑ in the ab plane and 430 along c, with a harmonic mean of 3.08. Their density-of-states mass, that of one band with both spins which would hold as many carriers as all their valleys do, is 3.38 mₑ. At the edge's own wavevector, the next band of its spin lies 0.01 eV lower. Among the states within 0.1 eV of the edge, that vertical distance falls to zero. The other spin's edge lies about 0.60 eV lower.", "The gap of these bands, 0.38 eV, is well under HSE06's, 2.25, so their edges may be other states than the real ones, or have other shapes.", "The magnetic cell is twice as large as the crystal's primitive cell. That folds the bands, so the next band can be the same one, brought from another wavevector.", "The remaining notes are on the crystal's structure and ground state.", "In its magnetic order, a distortion shifts atoms by up to 0.06 Å, which is averaged out in the structure that is given."], "on_the_method": {"known_error": "We have no test on magnets or on bands as narrow as its holes', whose masses depend strongly on the functional, and whose real carriers often hop as small polarons."}}, "run_times": {"this_property": ["r²SCAN single point with band energies, 6 runs (22 atoms, 100 k-points, spin-polarised): from 52 s (bands at 1 k-point) to 3.5 min (bands at 320 k-points) on 16 vCPUs (Intel Xeon), summing to 12 min.", "BoltzTraP2, band interpolation and Boltzmann transport (22 atoms, 16 bands, 294 irreducible k-points): 4 s on 4 vCPUs (AMD EPYC).", "Together these used 3.3 vCPU-hours."]}}